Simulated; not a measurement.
{"formula": "NpRh3", "space_group": "Pm-3m", "property": "electric field gradients and quadrupole couplings", "method": {"name": "r²SCAN", "program": "dft", "known_error": "In our tests on 74 crystals, none a known magnet or with a U, 83 quadrupole couplings lay typically 10% from the measured ones, but small ones can be far off, and in four salts with nearly degenerate d orbitals Fe's Mössbauer splittings were mostly 1.6 to 3 times too large."}, "notes": ["The gradients are for atoms at rest. Vzz is the tensor's principal value of largest size.", "Spin–orbit coupling is left out, which can move the gradients at and beside Np. In our tests it moved some heavy elements' by next to nothing, and Bi's in Bi₂Se₃ by over half.", "The remaining notes are on the crystal's structure and ground state.", "A partly filled 5f shell has several states in r²SCAN, and a calculation can end in one that is up to 0.1 eV per atom above the lowest, with another gap and another ranking of the magnetic orders. In our tests, r²SCAN's volumes for metals with moments on uranium, plutonium or americium ran from 6% too small to 15% too large.", "The ground state's moments on neptunium are the spins alone, without the orbital moments that spin–orbit coupling brings. The real moments on neptunium, and their order, may be quite different, and in many such metals they vanish.", "DFT can miss strong correlation in the 5f bands of neptunium, so the real states at the Fermi level may be quite different.", "r²SCAN can give a metal moments that are too large, or that the real one lacks, and can choose the wrong order."], "caution": "The crystal's structure or ground state is in some doubt; see the notes after the results.", "structure": {"cell": {"a": 4.02}, "sites": [["Np", "1a", 0, 0, 0], ["Rh", "3c", 0, 0.5, 0.5]], "relaxed_in": "r²SCAN", "starting_structure": "a measured one from the Crystallography Open Database"}, "values": {"sites": {"Np": {"Vzz_1e21_V_per_m2": null}, "Rh": {"Vzz_1e21_V_per_m2": -7.63, "asymmetry": 0.0, "Vzz_axis": "along ⟨100⟩"}}}, "ground_state": {"method": "r²SCAN", "program": "dft", "energy_above_hull_meV_per_atom": 0, "magnetic_order": "antiferromagnetic"}, "notes_on_the_results": {"notes": ["In 10²¹ V/m², Vzz comes out as +0.19 (asymmetry 0.00) at Np. That isn't given as a value, since the f shell may be partly filled, and this calculation can't be relied on for which of its orbitals are filled.", "Among the atoms of Rh, Vzz lies along 3 different directions.", "By Löwdin's projections, Rh's d orbitals hold 8.22 electrons, and dxy + dx²−y² − (dxz + dyz)/2 − dz² is +0.04, with z along the axis of Vzz. These counts move charge from anions to cations, so they compare only between sites with like neighbours, and to about 0.03 electron. A positive imbalance makes Vzz more positive, but uneven p orbitals, which aren't counted, often outweigh it.", "The gradients are those of the magnetic state, whose order, uneven filling of the orbitals or slight distortion can give a site a gradient or an asymmetry that the structure's symmetry forbids. Where it makes a site's atoms differ, the largest is given. Vzz runs from −7.63 to −7.08 at Rh.", "The remaining notes are on the crystal's structure and ground state.", "In its magnetic order, a distortion strains the crystal by up to 0.3%, which is averaged out in the structure that is given."]}, "run_times": {"this_property": ["r²SCAN single point with electric field gradients, 2 runs (8 atoms, spin-polarised): 66 s (1,408 k-points) and 98 s (2,800 k-points) on 16 vCPUs (AMD EPYC).", "r²SCAN single point (8 atoms, 648 k-points, spin-polarised): 1.9 min on 4 vCPUs (AMD EPYC).", "Together these used 51 vCPU-minutes."]}}